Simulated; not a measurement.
{"fragment": "SiH3SiH2SiH2", "formula": "Si3H7", "covered_by": "N(CH3)2*, 6 in the cell, or 3.9 a nm²", "face": "NbSi₂(10-12)", "about": "Part of a network of reactions for the thermal atomic layer deposition of NbSi2 on itself. The slab was cut from the crystal at rev-vdW-DF2's lattice (a = 4.810, c = 6.607 Å), and is 7.6 Å thick, with its lowest 52% of atoms held and Si outermost. In rev-vdW-DF2 it had the lowest surface energy, by only 1 to 3%, of 24 endings of 6 low-index faces that aren't polar, each in its smallest cell, at chemical potentials midway between those of the film's equilibria with its two neighbouring solids. In rev-vdW-DF2's tests of this slab with Cl, CO and an adatom, a finer k-mesh than the energies' moved an energy of adsorption by up to 0.006 eV (0.5%), a wider cell (where the site was the same) by 0.01 eV (1.0%), and more held layers by 0.03 eV (2.5%), where the percentages are of those energies' mean size.", "method": "Plane-wave PAW DFT in our DFT code. rev-vdW-DF2 made the structures and vibrations, from starts that learned potentials proposed, and r²SCAN+rVV10, optB88-vdW and RPBE are single points on those structures. optB88-vdW is close kin to rev-vdW-DF2, so their agreement shows little. RPBE has no dispersion, so it binds large fragments too weakly, to the slab and to each other. A star marks what is adsorbed. Energies are electronic, with no zero-point energy unless they say so. PET-MAD ran with D3 dispersion. The slab is Nb27Si60, with its lowest 45 atoms held, in a cell of 1.53 nm² by 25 Å, with a dipole correction. Its k-mesh is 2×2 shifted for structures and 3×3 shifted for energies, which are extrapolated from a Gaussian smearing of 0.2 eV. Each energy had a search for lower electronic states. rev-vdW-DF2's also tested for a magnet, and the other methods have spin only where it found one. In a bond or a structure the slab's atoms are marked (s) and the layer's (l), and z is from the slab's highest atom under the layer alone. Atoms count as bonded within 1.22 times the sum of their covalent radii plus 0.1 Å, and hollows of different stacking aren't told apart. Wavenumbers are with the slab held still, so by the reduced mass the stretch of a bond to one of its atoms is too low, by up to about half where that atom is much the lighter. The layer is held still too, so the stretch of a heavy atom's bond to one of its light atoms can be several times too low. The layer's copies are spectators, and whatever the equation names is added to them. Every structure has that same count, which stay whole on the slab but are arranged anew, and its energy is taken against the layer alone, as its own search arranged it, which needn't be the lowest way. What is added can squeeze the spectators into the rest of a small cell, which can cost more than on a wide face at this coverage. Only a metal atom that is added, bare or in a complex, may bond to spectators, and not if one of its ligands is their like. Any other bond to one counts as another species, and so as another step. Whether such a layer would form, or last at a process's temperature, isn't tested here.", "the_layer_alone_in_rev-vdW-DF2": {"copies_by_their_bonds": {"N to 1 Nb and 1 Si": 3, "N to 1 Si": 3}}, "known_errors": ["Against 9 binding energies of H, O and small molecules on Ru, Rh and Ir, derived from measurements, the mean absolute error was 0.33 eV (29% of the mean size) in rev-vdW-DF2, 0.49 (43%) in r²SCAN+rVV10, 0.33 (29%) in optB88-vdW and 0.29 (25%) in RPBE. In rev-vdW-DF2, all of them were too strong. RPBE's error is mostly that of NH₃ and two alkanes, which it binds too weakly or not at all. In rev-vdW-DF2, 7 differences between them of over 0.2 eV (0.61 on average) were 25% off, and 100% had the right sign. So rev-vdW-DF2 missed our pass mark (0.2 eV and 25%, with differences under 50% off and 85% right in sign). Trends between faces are barely tested. No measured case had a halogen, a precursor or a large ligand, or was on Mo or a compound.", "That check is of clean faces. Among spectators only two values were checked, water's binding among O on Ru and CO's barrier to burning among O on Rh (with 0.44 of a layer, against the measured 0.5), and the mean absolute error was 0.18 eV (20% of the mean size) in rev-vdW-DF2, 0.33 (37%) in r²SCAN+rVV10, 0.18 (21%) in optB88-vdW and 0.27 (30%) in RPBE. These are too few for a pass.", "A lower arrangement may exist. A fragment that is no step's reactant has seldom had such a start.", "Of 161 random states and tops on covered faces, a search twice as long from another seed found one lower by over 0.1 eV for 29 (18%), by 1.12 eV at most, and only a higher one for 25. It found one for 1 of the 2 that had none.", "In 14 random cases with no spin in the narrower cells, VASP's r²SCAN+rVV10 gave the saddles' heights over their two ends within 0.008 eV of this program's on average (1.0% of their mean size), and 0.04 eV at worst."], "search": "The learned potential PET-MAD relaxed 62 starts, and then 32 changes to the lowest. Some were set aside, as it broke up (6 starts); one of the slab's atoms left its site (1 start); it bonded to a spectator (1 start). Another learned potential relaxed the lowest again. DFT relaxed 5 of the proposed structures.", "reaction": "3 SiH4(g) → SiH3SiH2SiH2* + 2.5 H2(g)", "its_energy_eV": {"covered": {"rev-vdW-DF2": -0.51, "r²SCAN+rVV10": -0.53, "optB88-vdW": -0.35, "RPBE": 1.45, "range": "1.98 eV, 279% of their mean size (0.18 eV without RPBE)", "signs": "differ, but only by RPBE's"}, "clean": {"rev-vdW-DF2": -1.7, "r²SCAN+rVV10": -1.75, "optB88-vdW": -1.41, "RPBE": -0.43}}, "rise_from_the_clean_face_eV": {"rev-vdW-DF2": 1.18, "r²SCAN+rVV10": 1.23, "optB88-vdW": 1.06, "RPBE": 1.88, "range": "0.82 eV, 61% of their mean size (0.17 eV without RPBE)", "signs": "agree"}, "in_rev-vdW-DF2": {"bonded": "Si to 1 Nb and 1 Si; Si to 2 Nb and 1 Si; H to 1 Nb", "bonded_on_the_clean_face": "Si to 1 Nb and 1 Si; H to 1 Nb (×3); Si to 2 Nb and 1 Si", "bonds_to_the_slab_Å": {"Si1–Si(s)": [2.35], "Si1–Nb(s)": [2.66], "Si4–Nb(s)": [2.67, 2.77], "Si4–Si(s)": [2.71], "H6–Nb(s)": [1.88]}, "own_bonds_Å": {"Si1–H2": 1.49, "Si1–H3": 1.5, "Si1–Si4": 2.82, "Si4–H5": 1.51, "Si4–H6": 1.74, "Si4–Si7": 2.38, "Si7–H8": 1.5, "Si7–H9": 1.5, "Si7–H10": 1.49}, "bader_charge_e": -0.61, "bader_charges_e": {"Si1": 1.15, "Si4": 0.83, "Si7": 1.84}, "work_function_eV": {"the_layer_alone": 3.46, "with_it": 3.8}, "wavenumbers_cm-1": "80 92 139 158 159 176 224 233 305 392 424 459 466 481 514 544 710 790 837 901 913 938 1015 1531 2037 2091 2101 2112 2137 2158", "to_the_nearest_spectators_Å": ["H6–H(l) 1.82", "H5–H(l) 2.02", "H8–H(l) 2.35"], "structure_Å": "Si1 0.00 0.00 0.98; H2 -1.27 0.72 1.29; H3 0.71 -0.06 2.30; Si4 0.55 -2.76 1.02; H5 1.53 -2.26 2.06; H6 1.60 -4.15 0.90; Si7 -0.98 -3.56 2.65; H8 -0.92 -5.05 2.76; H9 -0.52 -3.01 3.98; H10 -2.42 -3.18 2.51; Nb(s) 0.33 -1.39 -1.26; Si(s) 1.22 1.21 -0.63; Nb(s) 1.77 -4.28 -0.96; Si(s) 2.73 -1.89 -0.35; H(l) 2.22 -5.02 2.38; H(l) 3.45 -2.47 2.67; H(l) -1.58 -7.26 2.29"}, "doubts": ["Some of these results are doubtful; see the notes after them."], "notes_on_the_results": {"doubts": ["In rev-vdW-DF2 2 of 5 starts of SiH3SiH2SiH2* didn't stay as they were. The lowest of those became SiH3SiHSiH2* + H*, 0.15 eV below the given state, which may be short-lived.", "In rev-vdW-DF2 2 of 6 starts of SiH3SiH2SiH2* on the clean face didn't stay as they were. The lowest of those became SiH2SiH2* + SiH3*, 0.62 eV below the given state, which may be short-lived."]}, "run_times": ["a search for a fragment's layers with the learned potential PET-MAD (195 atoms): 8,173 s on 16 vCPUs (AMD EPYC).", "anneals by molecular dynamics, and relaxations with a learned potential, and not DFT (141 atoms): 118 s on one shared H100.", "relaxations with a learned potential, and not DFT, 2 runs (141 to 151 atoms): 2 s each on one shared H100.", "rev-vdW-DF2 relaxation of a slab in our DFT code, 10 runs (141 to 151 atoms): 140 to 531 s each on 16 vCPUs (AMD EPYC, Intel Xeon).", "rev-vdW-DF2 single point on a slab in our DFT code, with a search for lower electronic states, 3 runs (141 to 151 atoms): 25 to 388 s each on 16 vCPUs (AMD EPYC).", "a search for a fragment's poses with the learned potential PET-MAD (97 atoms): 736 s on 16 vCPUs (AMD EPYC).", "a search for a fragment's poses among spectators with the learned potential PET-MAD (151 atoms): 794 s on 16 vCPUs (AMD EPYC).", "r²SCAN+rVV10 single point on a slab in our DFT code, with a search for lower electronic states, 2 runs (141 to 151 atoms): 207 to 416 s each on 16 vCPUs (AMD EPYC, Intel Xeon).", "optB88-vdW single point on a slab in our DFT code, with a search for lower electronic states, 2 runs (141 to 151 atoms): 76 to 80 s each on 16 vCPUs (AMD EPYC, Intel Xeon).", "RPBE single point on a slab in our DFT code, with a search for lower electronic states, 2 runs (141 to 151 atoms): 77 to 123 s each on 16 vCPUs (AMD EPYC, Intel Xeon).", "rev-vdW-DF2 force constants of an adsorbate by finite differences in our DFT code, 2 runs (151 atoms): 399 to 510 s each on 16 vCPUs (AMD EPYC)."]}